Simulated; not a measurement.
{"property": "hyperfine couplings of a paramagnetic defect, as ESR and ENDOR would see them", "host": "bixbyite Y₂O₃", "formula": "Y2O3", "defect": "Sc on a site of Y", "symbol": "Sc_Y", "charge": 1, "spin_S": "1/2", "lies_on": "site 1 of Y's 2 kinds (6 O at a mean 2.28 Å in the crystal)", "method": "Every coupling is calculated by DFT, and not measured, in the plane-wave PAW program VASP 6.6.1 (a patched build), with the tensors as in Szász, Hornos, Marsman and Gali (Phys. Rev. B 88, 075202). Each is under its method's name: the screened hybrid HSE06; DD-PBE0, an unscreened hybrid with a share of 1/ε∞ = 0.267 of exact exchange (with ε∞ from r²SCAN in our DFT code); the meta-GGA r²SCAN; or the GGA PBEsol. With less exact exchange a trapped carrier tends to spread further. The cell has 160 sites, on r²SCAN's lattice from our DFT code, with the Γ point alone, a cutoff of 400 eV and the PAW files O, Sc_sv and Y_sv. The starting structure and the spin came from an earlier search over sites, shapes and spins, in r²SCAN and HSE06 in our DFT code. HSE06 relaxed it at that spin, aiming at forces under 0.05 eV/Å. Each method was then made self-consistent at that one structure and spin, from HSE06's orbitals. The contact term includes VASP's perturbative term for the core's polarisation at O and Sc, which VASP finds with a GGA's potential in every method. It leaves out the frozen core's polarisation at Y. The calculation is scalar-relativistic, with no spin–orbit coupling, and so has no g shift and no orbital term. It has no vibrations either. Nuclear spins, moments and abundances are from EasySpin's table, after Stone (IAEA INDC(NDS)-0658 and 0650).", "lab_check": "For nuclei other than transition-metal guests' own, the method passed its check against 73 measured couplings of 45 centres: HSE06's median error in a coupling's size was 7%, with 65 within 30%. DD-PBE0's was 7%, r²SCAN's 10% and PBEsol's 19%. HSE06's median error in 16 measured quadrupole couplings' sizes was 8%, and 58 of 71 centres had the point group of their source's model. Signs weren't checked, and many of the measured values were read from abstracts or from others' tables. Another 8 measured centres have no finished calculation.", "known_error": "In tests in HSE06 on a few centres, the largest coupling of the atom with the most spin changed by up to 7% in a cell twice as large (5 centres, in SiC, AlN, Si₃N₄ and HfO₂), by up to 3% with a higher cutoff and finer grids (9 centres), and by under 1% when relaxed further (10). In the first two of those tests, weaker couplings changed by up to 11% and 6%. All of those were at the Γ point. For five more centres in smaller cells of InGaZnO₄, In₂O₃ and ZnO, three of them at a mean-value point, the higher cutoff and finer grids changed none by over 4%. In narrower gaps the spin reaches further, and the errors are larger: for Se⁺ in Si, in PBEsol, 512 sites on a mesh changed the nearest Si's coupling by about 20%, and a weaker one by over a factor of two. Each PAW file was tested on a few small radicals or free ions, against all-electron X2C in PySCF in the same functional, with the coupling's operator by our own code. Each isotope below has VASP's error in a for the worst test with s-like spin, and for the worst with pure p or d spin, whose a comes from polarisation alone, where there was such a test. Those errors are percentages of the all-electron HSE06 value, and a positive one lies on the side away from zero. With p or d spin, much of r²SCAN's and PBEsol's difference from HSE06 in a is this error in the core's treatment, so b and the atoms' spins compare the functionals more fairly. The field gradients weren't tested in that way. Quadrupole couplings of B, Zn, Ga, Ge and In may be somewhat off. Searching 47 defects again, with three times the random moves, found a state that was over 0.1 eV lower at 5 of their 154 stable charges (3%), all in oxides.", "definitions": "Couplings are for H = S·A·I, with the state's whole spin S, and include the sign of the isotope's magnetic moment. The isotropic part a is the contact term. The axial part b is half of the dipolar principal value of largest size, so an axial tensor has a + 2b along its axis and a − b across it. At g = 2, 28.0 MHz splits a line by 1 mT. Vzz is the electric field gradient's principal value of largest size, and η is |Vxx − Vyy|/|Vzz|. In the methods other than HSE06, b and Vzz are from the principal values whose axes lie nearest to HSE06's. An atom's spin is the net spin, in electrons, of all the space that is nearer to it than to any other atom, so a vacancy's is shared among its neighbours. The parts by angular momentum are those within its PAW sphere, which misses much of a diffuse orbital and can take in some of a neighbour's. Places are in Å from the defect's middle. They and the axes are in the Cartesian frame of the primitive cell below. A small v is a vacancy.", "structure_in_HSE06": {"in_words": "One Sc lies on a 6-fold site of Y, with 6 O at 2.07 to 2.29 Å.", "atoms_as_element_x_y_z_spin": ["Sc 0.00 0.00 0.00 -0.01", "O 1.26 -0.91 1.37 0.00", "O 0.88 -1.36 -1.39 0.01", "O -1.50 -1.28 0.89 0.00", "O -1.08 1.50 1.17 0.06", "O 1.33 1.41 -1.04 0.01", "O -1.36 0.89 -1.61 0.79"]}, "spin_on_all_atoms_by_element": {"HSE06": {"O": 1.03, "Sc": -0.01, "Y": -0.02}, "DD-PBE0": {"O": 1.03, "Sc": -0.01, "Y": -0.02}, "r²SCAN": {"O": 1.04, "Sc": -0.01, "Y": -0.03}, "PBEsol": {"O": 1.03, "Sc": -0.01, "Y": -0.02}}, "isotopes": {"⁴⁵Sc": {"I": "7/2", "γ/2π_MHz/T": 10.359, "Q_barn": -0.22, "natural_abundance_percent": 100.0, "tests_on_radicals": {"with pure d spin": {"all_electron_a_in_HSE06_MHz": -230, "VASP's_error_percent": {"HSE06": 3, "r²SCAN": -24, "PBEsol": 4}}, "with s-like spin": {"all_electron_a_in_HSE06_MHz": 1569, "VASP's_error_percent": {"HSE06": -4, "r²SCAN": 1, "PBEsol": -4}}, "VASP's_error_in_b_in_HSE06_percent": 13}}, "¹⁷O": {"I": "5/2", "γ/2π_MHz/T": -5.774, "Q_barn": -0.0256, "natural_abundance_percent": 0.038, "tests_on_radicals": {"with s-like spin": {"all_electron_a_in_HSE06_MHz": -275, "VASP's_error_percent": {"HSE06": 3, "r²SCAN": 15, "PBEsol": 6}}, "with pure p spin": {"all_electron_a_in_HSE06_MHz": -58.8, "VASP's_error_percent": {"HSE06": 5, "r²SCAN": 69, "PBEsol": 19}}, "VASP's_error_in_b_in_HSE06_percent": 2}}, "⁸⁹Y": {"I": "1/2", "γ/2π_MHz/T": -2.095, "natural_abundance_percent": 100.0, "tests_on_radicals": {"with pure d spin": "none", "with s-like spin": {"all_electron_a_in_HSE06_MHz": -782, "VASP's_error_percent": {"HSE06": 3, "r²SCAN": 4, "PBEsol": 3}}, "VASP's_error_in_b_in_HSE06_percent": 8}}}, "about_the_shells": "No symmetry was imposed on the runs. The approximate point group has those of the crystal's operations that keep the nearby atoms within 0.07 Å (0.2 Å in a flexible network, if its bonds match), and the main spins and their couplings within 15%, in HSE06 or on a mesh if one was run. Spins and tensors are averaged over it, since the supercell and its k-point often have less symmetry than the defect. Where they split like nuclei by more than that, the group found is too low. A shell is the nuclei of one element that lie about as far from the defect's middle and whose principal values match within about 5% of the largest, by symmetry or by chance. Its values are their mean, and its place, neighbours and axis are those of one of them. Only the defect's own atoms, those with the most spin and the most strongly coupled are given, and none that lies nearly as close to the defect's image in the next cell. The values are for one frozen structure, whose spin can be gathered on fewer atoms than ESR finds. A real centre that hops or tunnels between like distortions shows their average, and one on another of the host's sites may differ.", "approximate_point_group": "C1", "shells": [{"nucleus": "⁴⁵Sc", "count": 1, "role": "the defect's own", "place_Å": "0.00 0.00 0.00", "from_the_nearest_atom_with_the_most_spin_Å": 2.29, "neighbours": "6 O at 2.07 to 2.29 Å", "spin_on_each_atom": {"HSE06": -0.011, "DD-PBE0": -0.011, "r²SCAN": -0.011, "PBEsol": -0.008}, "spin_in_its_sphere_in_HSE06": {"s": -0.001, "p": -0.002, "d": -0.009}, "isotropic_a_MHz": {"HSE06": -11.1, "DD-PBE0": -11.3, "r²SCAN": -12.0, "PBEsol": -7.55}, "core's_part_of_a_in_HSE06_MHz": 1.32, "axial_b_MHz": {"HSE06": -0.26, "DD-PBE0": -0.28, "r²SCAN": 0.05, "PBEsol": 0.38}, "principal_values_in_HSE06_MHz": [-11.6, -11.1, -10.6], "quadrupole_coupling_eQVzz/h_MHz": {"HSE06": -23.2, "DD-PBE0": -23.2, "r²SCAN": -22.6, "PBEsol": -21.8}, "η_in_HSE06": 0.15}, {"nucleus": "¹⁷O", "count": 1, "role": "the one with the most spin in HSE06", "place_Å": "-1.36 0.89 -1.61", "neighbours": "1 Sc at 2.29 Å and 3 Y at 2.34 to 2.64 Å", "spin_on_each_atom": {"HSE06": 0.792, "DD-PBE0": 0.811, "r²SCAN": 0.634, "PBEsol": 0.472}, "spin_in_its_sphere_in_HSE06": {"s": 0.011, "p": 0.629}, "isotropic_a_MHz": {"HSE06": -39.2, "DD-PBE0": -40.1, "r²SCAN": -72.3, "PBEsol": -17.2}, "core's_part_of_a_in_HSE06_MHz": 98.5, "axial_b_MHz": {"HSE06": -115, "DD-PBE0": -118, "r²SCAN": -93.9, "PBEsol": -67.5}, "principal_values_in_HSE06_MHz": [-270, 76.9, 75.5], "axis_of_b_in_HSE06": "-0.43 0.54 0.72", "quadrupole_coupling_eQVzz/h_MHz": {"HSE06": -14.7, "DD-PBE0": -15.1, "r²SCAN": -11.6, "PBEsol": -8.1}, "η_in_HSE06": 0.08}, {"nucleus": "¹⁷O", "count": 1, "place_Å": "-1.49 -0.93 -3.84", "from_the_nearest_atom_with_the_most_spin_Å": 2.88, "neighbours": "4 Y at 2.22 to 2.40 Å", "spin_on_each_atom": {"HSE06": 0.083, "DD-PBE0": 0.077, "r²SCAN": 0.118, "PBEsol": 0.122}, "spin_in_its_sphere_in_HSE06": {"s": 0.002, "p": 0.076}, "isotropic_a_MHz": {"HSE06": -12.8, "DD-PBE0": -13.0, "r²SCAN": -18.4, "PBEsol": -8.16}, "core's_part_of_a_in_HSE06_MHz": 12.3, "axial_b_MHz": {"HSE06": -14.3, "DD-PBE0": -13.3, "r²SCAN": -19.2, "PBEsol": -18.5}, "principal_values_in_HSE06_MHz": [-41.4, 1.7, 1.42], "axis_of_b_in_HSE06": "0.23 0.62 0.75", "quadrupole_coupling_eQVzz/h_MHz": {"HSE06": -1.57, "DD-PBE0": -1.46, "r²SCAN": -2.08, "PBEsol": -2.01}, "η_in_HSE06": 0.8}, {"nucleus": "¹⁷O", "count": 1, "place_Å": "-1.08 1.50 1.17", "from_the_nearest_atom_with_the_most_spin_Å": 2.85, "neighbours": "1 Sc at 2.18 Å and 3 Y at 2.27 to 2.38 Å", "spin_on_each_atom": {"HSE06": 0.06, "DD-PBE0": 0.055, "r²SCAN": 0.084, "PBEsol": 0.091}, "spin_in_its_sphere_in_HSE06": {"s": 0.001, "p": 0.054}, "isotropic_a_MHz": {"HSE06": -7.71, "DD-PBE0": -7.82, "r²SCAN": -11.9, "PBEsol": -5.23}, "core's_part_of_a_in_HSE06_MHz": 8.76, "axial_b_MHz": {"HSE06": -10.3, "DD-PBE0": -9.66, "r²SCAN": -13.6, "PBEsol": -13.8}, "principal_values_in_HSE06_MHz": [-28.3, 2.58, 2.55], "axis_of_b_in_HSE06": "0.05 0.19 0.98", "quadrupole_coupling_eQVzz/h_MHz": {"HSE06": 1.38, "DD-PBE0": 1.35, "r²SCAN": 1.52, "PBEsol": 1.45}, "η_in_HSE06": 0.75}, {"nucleus": "¹⁷O", "count": 1, "place_Å": "-4.26 1.56 -1.45", "from_the_nearest_atom_with_the_most_spin_Å": 2.98, "neighbours": "4 Y at 2.23 to 2.35 Å", "spin_on_each_atom": {"HSE06": 0.026, "DD-PBE0": 0.024, "r²SCAN": 0.041, "PBEsol": 0.05}, "spin_in_its_sphere_in_HSE06": {"s": 0.001, "p": 0.025}, "isotropic_a_MHz": {"HSE06": -2.97, "DD-PBE0": -2.95, "r²SCAN": -5.05, "PBEsol": -2.09}, "core's_part_of_a_in_HSE06_MHz": 3.99, "axial_b_MHz": {"HSE06": -4.84, "DD-PBE0": -4.53, "r²SCAN": -6.73, "PBEsol": -7.58}, "principal_values_in_HSE06_MHz": [-12.6, 1.89, 1.83], "axis_of_b_in_HSE06": "0.88 -0.40 -0.24", "quadrupole_coupling_eQVzz/h_MHz": {"HSE06": -0.97, "DD-PBE0": -0.98, "r²SCAN": -1.0, "PBEsol": -0.89}, "η_in_HSE06": 0.69}, {"nucleus": "⁸⁹Y", "count": 1, "place_Å": "-2.80 2.42 0.00", "from_the_nearest_atom_with_the_most_spin_Å": 2.64, "neighbours": "6 O at 2.16 to 2.64 Å", "spin_on_each_atom": {"HSE06": -0.001, "DD-PBE0": 0.0, "r²SCAN": -0.003, "PBEsol": -0.002}, "spin_in_its_sphere_in_HSE06": {"s": -0.002, "p": 0.003, "d": -0.005, "f": 0.004}, "isotropic_a_MHz": {"HSE06": 9.1, "DD-PBE0": 8.82, "r²SCAN": 8.15, "PBEsol": 5.68}, "axial_b_MHz": {"HSE06": -1.74, "DD-PBE0": -1.81, "r²SCAN": -1.41, "PBEsol": -0.94}, "principal_values_in_HSE06_MHz": [10.9, 10.8, 5.62], "axis_of_b_in_HSE06": "-0.40 0.64 0.65"}, {"nucleus": "¹⁷O", "count": 1, "place_Å": "-1.58 3.91 -1.13", "from_the_nearest_atom_with_the_most_spin_Å": 3.06, "neighbours": "4 Y at 2.23 to 2.34 Å", "spin_on_each_atom": {"HSE06": 0.019, "DD-PBE0": 0.017, "r²SCAN": 0.029, "PBEsol": 0.034}, "spin_in_its_sphere_in_HSE06": {"p": 0.018}, "isotropic_a_MHz": {"HSE06": -2.02, "DD-PBE0": -2.04, "r²SCAN": -3.43, "PBEsol": -1.27}, "core's_part_of_a_in_HSE06_MHz": 2.9, "axial_b_MHz": {"HSE06": -3.58, "DD-PBE0": -3.4, "r²SCAN": -4.92, "PBEsol": -5.34}, "principal_values_in_HSE06_MHz": [-9.19, 1.59, 1.54], "axis_of_b_in_HSE06": "-0.18 0.95 0.26", "quadrupole_coupling_eQVzz/h_MHz": {"HSE06": 0.76, "DD-PBE0": 0.76, "r²SCAN": 0.84, "PBEsol": 0.75}, "η_in_HSE06": 0.32}, {"nucleus": "⁸⁹Y", "count": 1, "place_Å": "-3.19 0.01 -2.77", "from_the_nearest_atom_with_the_most_spin_Å": 2.34, "neighbours": "6 O at 2.22 to 2.34 Å", "spin_on_each_atom": {"HSE06": -0.011, "DD-PBE0": -0.011, "r²SCAN": -0.011, "PBEsol": -0.008}, "spin_in_its_sphere_in_HSE06": {"s": -0.002, "p": -0.005, "d": -0.012, "f": 0.001}, "isotropic_a_MHz": {"HSE06": 7.33, "DD-PBE0": 7.27, "r²SCAN": 7.33, "PBEsol": 5.92}, "axial_b_MHz": {"HSE06": -0.25, "DD-PBE0": -0.21, "r²SCAN": -0.61, "PBEsol": -0.92}, "principal_values_in_HSE06_MHz": [7.79, 7.38, 6.83]}], "agreement_between_methods": {"about": "Each is against HSE06. The overlap is 1 − Σ|s − s′|/Σ(|s| + |s′|) over all atoms, and is 1 where their spins are the same. The counts and the mean are over the shells above that have a principal value of 5 MHz or more in HSE06, and the mean is of the changes' sizes, in the principal value whose axis lies nearest to that of HSE06's largest. DD-PBE0 has nearly HSE06's share of exact exchange in this host, so their agreement is little test.", "DD-PBE0": {"overlap_of_the_atoms'_spins": 0.98, "shells_with_the_same_sign_of_a": "8 of 8", "same_strongest_shell": true, "mean_change_in_the_largest_principal_value_percent": 3}, "r²SCAN": {"overlap_of_the_atoms'_spins": 0.85, "shells_with_the_same_sign_of_a": "8 of 8", "same_strongest_shell": true, "mean_change_in_the_largest_principal_value_percent": 23}, "PBEsol": {"overlap_of_the_atoms'_spins": 0.69, "shells_with_the_same_sign_of_a": "8 of 8", "same_strongest_shell": true, "mean_change_in_the_largest_principal_value_percent": 28}}, "host_crystal": {"space_group": "Ia-3", "primitive_cell_Å": ["5.3045 5.3045 5.3045", "5.3045 -5.3045 -5.3045", "-5.3045 5.3045 -5.3045"], "supercell_matrix": [[-1, 1, 0], [0, -1, 1], [1, 2, 1]], "nearest_image_Å": 15}, "run_times": ["a rough start in PBEsol or PBEsol+U, an HSE06 relaxation, and the couplings in HSE06 and then in the three other methods, in VASP (160 atoms): 6,943 s on 32 vCPUs (AMD EPYC)."]}